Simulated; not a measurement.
{"formula": "Cu2B2SeS3", "space_group": "C2", "property": "point defect", "of": {"defect": "Se on B's site"}, "method": {"name": "HSE06 supercell at one k-point, with the atoms held where r²SCAN left them after a search in PBEsol, and corrected for its size", "program": "VASP 6.6.1, with our DFT code for the band gap and the permittivities, and pydefect 0.10.1 for the correction", "known_error": "This sort of defect wasn't checked systematically, but donors' levels deeper than 0.1 eV were 0.3 eV from measured ones on average, and anion vacancies' 0.5 eV."}, "notes": ["Charges from +3 to −3 were calculated, in a supercell of 64 atoms whose images lie 10.2 Å apart. There, at one mean-value k-point, away from Γ, VASP relaxed 23 defect structures with PBEsol, and then, with r²SCAN, the best at each charge that the defect held. A relaxation stops, often at its first step in the second functional, once it is predicted to gain under 4 meV more in the first or 8 meV in the second, and that gain is counted. One that runs out of steps may have up to 50 meV left. The size correction (after Kumagai and Oba) uses a static permittivity of 9.2 to 9.5 by axis.", "Only the nearest neighbours are listed, so longer bonds may be left out.", "The remaining notes are on the crystal's structure and ground state.", "r²SCAN puts Cu's and Ag's filled d levels too high, so such a compound's gap is typically 0.6 to 1.1 eV too narrow, and can close."], "caution": "Some of these results are doubtful; see the notes after them.", "structure": {"cell": {"a": 10.436, "b": 5.014, "c": 5.116, "beta": 118.37}, "sites": [["Cu", "4c", 0.1335, 0, 0.8728], ["B", "4c", 0.1283, 0.5226, 0.3879], ["Se", "2a", 0, 0.3104, 0], ["S", "2b", 0, 0.7168, 0.5], ["S", "4c", 0.2499, 0.7674, 0.3059]], "relaxed_in": "r²SCAN", "starting_structure": "a calculated one from the Open Quantum Materials Database"}, "values": {"host_band_gap_eV": 2.57, "stable_charges": [1, 0, -1, -2, -3], "transition_levels": [{"charges": "+1/0", "above_valence_band_eV": 0.47, "below_conduction_band_eV": 2.11}, {"charges": "0/-1", "above_valence_band_eV": 1.2, "below_conduction_band_eV": 1.37}, {"charges": "-1/-2", "above_valence_band_eV": 1.62, "below_conduction_band_eV": 0.95}, {"charges": "-2/-3", "above_valence_band_eV": 2.22, "below_conduction_band_eV": 0.35}]}, "ground_state": {"method": "r²SCAN", "program": "our DFT code", "energy_above_hull_meV_per_atom": 21, "magnetic_order": "none"}, "notes_on_the_results": {"notes": ["VASP then ran HSE06 on five of the defect's structures and on the perfect cell, with the atoms held. Those are the states that were stable in r²SCAN or might become so, and the hybrid hasn't tested any other charge. The valence-band top is the perfect cell's highest level, moved by r²SCAN's step from its k-point to the true top, and the gap of 2.6 eV is HSE06's by our DFT code.", "As the Fermi level rises through the gap, the defect's charge goes from +1 to 0, then −1, then −2, then −3. (+1/0) lies 0.47 eV above the valence-band top and 2.11 eV below the conduction-band bottom. (0/−1) lies 1.20 eV above the valence-band top and 1.37 eV below the conduction-band bottom. (−1/−2) lies 1.62 eV above the valence-band top and 0.95 eV below the conduction-band bottom. (−2/−3) lies 2.22 eV above the valence-band top and 0.35 eV below the conduction-band bottom.", "Counting from the valence-band top, the study from r²SCAN's energies, in the same gap, has (+1/0) at 0.78 eV; (0/−1) at 1.35 eV; (−1/−2) at 1.72 eV; (−2/−3) at 2.33 eV.", "At a charge of +1, it has 3 S at 2.28 to 2.41 Å and 1 Se at 2.78 Å, where B had 3 S at 1.95 Å and 1 Se at 2.08 Å, and lies 0.7 Å off the site. At a charge of 0, with one unpaired electron and 47% of the atoms' spin on two Se, it has 3 S at 2.32 to 2.41 Å, 2 Cu at 2.80 Å and 1 Se at 2.90 Å, where B had 3 S at 1.95 Å and 1 Se at 2.08 Å, and lies 0.8 Å off the site. At a charge of −1, it has 3 S at 2.23 to 2.62 Å and 1 Cu at 2.56 Å, where B had 3 S at 1.95 Å and 1 Se at 2.08 Å (of which 1 Se is now 3.00 Å away), and lies 1.0 Å off the site, and one S atom has moved 0.9 Å away from the defect's site. At a charge of −2, with one unpaired electron and 55% of the atoms' spin on one Se and one Cu, it has 1 S at 2.23 Å, 2 Cu at 2.41 to 2.50 Å and 1 Se at 2.55 Å, where B had 3 S at 1.95 Å and 1 Se at 2.08 Å (of which 2 S are now 2.87 to 2.99 Å away), and lies 1.2 Å off the site, and one S atom has moved 1.2 Å away from the defect's site. At a charge of −3, it has 1 S at 2.20 Å, 2 Cu at 2.37 to 2.47 Å and 1 Se at 2.63 Å, where B had 3 S at 1.95 Å and 1 Se at 2.08 Å (of which 2 S are now 3.05 to 3.14 Å away), and lies 1.5 Å off the site, and one S atom has moved 1.4 Å away from the defect's site.", "In r²SCAN another spin lay about as low at a charge of −1. The hybrid wasn't run with that spin, so such a charge may be more stable than it seems here.", "HSE06 often makes so wide a gap too narrow, by a few tenths of an eV or, in the widest, by over 2 eV, so levels may lie further from one edge or both than is given, and one just inside the true gap may be missed."]}, "run_times": {"this_property": ["Our DFT code, r²SCAN single point (8 atoms, 75 k-points): 9 s on 4 vCPUs (AMD EPYC).", "Our DFT code, HSE06 single point with band energies (8 atoms, 75 k-points, bands at 3 k-points): 45 s on 16 vCPUs (AMD EPYC).", "Our DFT code, r²SCAN single point with band energies (8 atoms, 180 k-points, bands at 4 k-points): 15 s on 4 vCPUs (AMD EPYC).", "Our DFT code, r²SCAN DFPT Γ-point phonons, permittivity and Born charges with their ground state (8 atoms, 128 k-points, further k-points of its own for the field's response): 28 s on 16 vCPUs (AMD EPYC).", "pydefect, finite-size charge corrections, 29 runs: 2 to 3 s each on 4 vCPUs, summing to 75 s.", "Its runs, timed or not, include those on the perfect crystal, and the semilocal search for the defect's structures."]}}